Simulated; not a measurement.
{"property": "capture of carriers at a defect's level", "host": "β-Ga₂O₃", "formula": "Ga2O3", "space_group": "C2/m", "defect": "Au on a site of Ga", "symbol": "Au_Ga", "level": "(+1/0)", "lies_on": "site 2 of Ga's 2 kinds (6 O at a mean 2.00 Å in the crystal)", "series": ["Capture at the levels of Au_Ga in β-Ga₂O₃", "Capture at the (+1/0) level of Au_Ga in β-Ga₂O₃, alone and with a neighbouring defect", "Capture at the (+1/0) level of defects on a site of Ga in β-Ga₂O₃", "Capture at the (+1/0) level of Au on a cation's site, in several hosts"], "method": "Every value is calculated by DFT, and not measured, in our plane-wave PAW DFT code. Each is under its method's name: the screened hybrid HSE06; DD-r²SCAN, which is r²SCAN with a share of 1/ε∞ = 0.265 of unscreened exact exchange; the middle-range hybrid HISS; or plain r²SCAN, whose gap is too narrow. The cell has 170 sites, on r²SCAN's lattice, with one mean-value k-point and smooth cutoffs centred on 510 eV (HSE06 and HISS) and 540 eV (DD-r²SCAN and r²SCAN). Each charge's start came from a search of many sites, shapes and spins in r²SCAN and HSE06. HSE06 relaxed those starts. To find two states that a downhill path joins, one charge's structure is then given the other charge and relaxed. Each method relaxed both states at those spins, and followed each along the line through the minima, with closed shells kept unpolarised. Lower electronic states were searched for at both minima's structures, and not at the other points. The points take a looser SCF tolerance than the default, which moved a test's energy by under 0.2 meV. Where the carrier leaves its orbital on the defect, the difference of the two curves is extended as a straight line. Levels have Kumagai and Oba's correction (Phys. Rev. B 89, 195205), and count from that method's own band edges. The ions beyond the cell are added, as a second vibration that a point charge displaces, to the relaxation energies, Huang–Rhys factors, light, barriers and cross-sections. Cross-sections follow Alkauskas, Yan and Van de Walle (Phys. Rev. B 90, 075202), on each method's anharmonic curves. All take HSE06's electron–phonon coupling with the bands within 26 meV of the edge, uncorrected for the cell's charge, and a point charge's Sommerfeld factor at HSE06's harmonic mean mass. That analysis is by our own code. There is no spin–orbit coupling, dispersion term, vibrational entropy or narrowing of the gap by vibrations.", "lab_check": {"result": "This kind missed most of the marks that were set before it was compared with measurements. Only its levels passed. The figures are HSE06's, mostly for Si, Ge and GaN, and no gate oxide or silicon nitride was checked.", "levels": "Passed in HSE06 and DD-r²SCAN, and missed in the other two. 55 of 57 were found, and missed by 0.13 eV on average (10% of the gap), and by up to 0.67. DD-r²SCAN's missed by 0.13, HISS's by 0.18 and r²SCAN's by 0.28. Differences within a host missed by 0.14 eV, which is 90% of their mean size, though those over 0.2 eV had the right sign in 93% of pairs. The only three in oxides (Ga₂O₃ and ZnO) were all about 0.4 eV too shallow (34 to 71% of their depth). HSE06's gaps of GaN and AlN are 8% too narrow, and the other hybrids' 5 to 16% too wide. Oxides' gaps may be further off.", "relaxation_energies": "Missed. 20 were too large by 0.17 eV on average (53% of the measured mean), as an offset and not a factor, and the other hybrids' were larger still. In GaN about 0.07 eV of that comes from how the measured ones are defined. Changes within a host were good to 28%, and those over 0.1 eV had the right sign in 96% of pairs. Ten phonon energies were 37% too low, largely as they leave out the ions beyond the cell.", "light": "Missed. All 16 energies were too low, by 0.45 eV on average (17%; DD-r²SCAN's missed by 12% and HISS's by 11%) and by up to 1.3 in ZnO, though changes over 0.2 eV within a host all had the right sign. Ten widths in GaN were within 11% on average, but their order was unreliable.", "cross_sections": "Missed badly. 30 of 44 got a value. The 16 that release under three times their relaxation energy were off by a median factor of 10, and by up to 10⁵. The other 14 were off by a median factor of about 6,000, and by up to 10¹⁰ or more, nearly all too low, as were all 7 at attractive centres.", "barriers": "Missed. The cross-sections' own had a value for only 11, which missed by 0.02 eV on average, or as much as their size. Of the 16 classical barriers on the curves, 8 were under 0.1 eV, and the rest were 0.12 to 2.3 eV. So a high barrier or a small cross-section here doesn't show that the real capture is slow."}, "known_error": "A random sample, of 69 levels of 25 defects, was repeated in HSE06 in a cell about twice as large, at one k-point. In gaps over 2 eV the levels moved by 0.3% of the gap on average, the relaxation energies by 1.5% of their mean and the barriers by 5% of theirs. In narrower gaps those were 1.3%, 7% and 27%, the last mostly in a few cases. Cross-sections typically moved under twofold, but at worst by over 10⁵ (in Ge). By the later, fuller set of those repeats, about one in nine distances between the minima, and one in seven Huang–Rhys factors, moved by 10% or more. Searching 26 crossings in all coordinates changed their barriers by about 20% of their mean, and lowered 5 by over 0.1 eV. In a small cell, VASP's HSE06 repeated 172 sums of the two relaxation energies to 0.3% of their mean in the wider gaps, and to 0.5% in the narrower. In one more it ended in another electronic state, and was 55% higher. A barrier that rests on an extended curve is rough. Searching 47 defects again, with three times the random moves, found a state that was over 0.1 eV lower at 5 of their 154 stable charges (3%), all in oxides.", "definitions": "Q is the mass-weighted distance along the straight line from the higher charge's minimum (x = 0) to the lower's (x = 1). A charge's relaxation energy is its energy at the other's structure above its own minimum. Its phonon energy is from the cell's curvature along Q about that minimum, and its Huang–Rhys factor counts the phonons in its relaxation. A barrier on the curves is the least classical energy at which the two states meet, with the carrier at its band's edge. Tunnelling or a crossing off the line can make a real activation energy far lower, and a repulsive centre's field adds to it. Marcus's is (released − λ)²/4λ, for the mean relaxation energy λ, where the two are within twofold. A capture is inverted if it releases more than the final charge's relaxation energy. Light's energies are vertical ones, between the level and that band's edge. They're given where they lie in the gap and both charges keep the carrier on the defect, and don't show that it glows. A width is at half height, for a Gaussian. It takes one vibration along the line for all those in the cell, and so is narrower than they would give wherever soft and stiff ones both take part. A cross-section is for direct capture by many phonons alone, into one final structure, and is the coefficient over √(3kT/m), with the density-of-states mass. It leaves out capture through excited or hydrogen-like states, other vibrations, Auger capture and light, so a real one can be far larger. The carrier is taken to be in its band, though many oxides trap holes by themselves. A host's atom between the sites, with an empty site beside it, has sometimes just swung aside by about 1 Å, with its bonds whole. A small v is a vacancy.", "notes_with_values_in_HSE06_unless_they_name_another_method": ["In this host HSE06 traps a hole with no defect, about 0.24 eV from its band's edge. So a defect binds one only by as much as its level is deeper than that."], "band_gap_eV": {"HSE06": 4.21, "DD-r²SCAN": 5.54, "HISS": 5.39, "r²SCAN": 3.02}, "level_above_valence_band_eV": {"HSE06": 1.99, "DD-r²SCAN": 2.59, "HISS": 2.42, "r²SCAN": 1.38}, "distance_between_the_minima_u½Å": {"HSE06": 2.4, "DD-r²SCAN": 2.42, "HISS": 2.45, "r²SCAN": 2.34}, "longest_move_of_an_atom_Å": {"HSE06": 0.3, "DD-r²SCAN": 0.31, "HISS": 0.32, "r²SCAN": 0.29}, "part_of_each_relaxation_energy_from_ions_beyond_the_cell_eV": 0.3, "states": [{"charge": 1, "net_spin_μB": 1, "structure_in_HSE06": "One Au lies on a 6-fold site of Ga, with 6 O at 1.98 to 2.24 Å.", "relaxation_energy_eV": {"HSE06": 1.1, "DD-r²SCAN": 1.15, "HISS": 1.21, "r²SCAN": 0.98}, "phonon_energy_meV": {"HSE06": 38, "DD-r²SCAN": 39, "HISS": 40, "r²SCAN": 36}, "Huang_Rhys_factor": {"HSE06": 25.0, "DD-r²SCAN": 25.0, "HISS": 26.0, "r²SCAN": 23.0}}, {"charge": 0, "net_spin_μB": 0, "structure_in_HSE06": "One Au lies on a 6-fold site of Ga, with 6 O at 1.99 to 2.49 Å.", "relaxation_energy_eV": {"HSE06": 1.22, "DD-r²SCAN": 1.29, "HISS": 1.36, "r²SCAN": 1.1}, "phonon_energy_meV": {"HSE06": 34, "DD-r²SCAN": 35, "HISS": 36, "r²SCAN": 33}, "Huang_Rhys_factor": {"HSE06": 31.0, "DD-r²SCAN": 32.0, "HISS": 34.0, "r²SCAN": 28.0}}], "electron_capture": {"reaction": "Au_Ga(+1) + e⁻ → Au_Ga(0)", "centre": "attractive", "energy_released_eV": {"HSE06": 2.22, "DD-r²SCAN": 2.95, "HISS": 2.97, "r²SCAN": 1.64}, "barrier_rests_on_an_extended_curve_in": "DD-r²SCAN and HISS", "barrier_on_the_curves_eV": {"r²SCAN": 0.06}, "Marcus's_barrier_eV": {"HSE06": 0.24, "DD-r²SCAN": 0.62, "HISS": 0.56, "r²SCAN": 0.09}, "emitted_light_eV": {"HSE06": 1.0, "DD-r²SCAN": 1.66, "HISS": 1.61, "r²SCAN": 0.54}, "its_width_at_0_K_eV": {"HSE06": 0.58, "DD-r²SCAN": 0.6, "HISS": 0.62}, "absorbed_light_that_frees_the_carrier_eV": {"HSE06": 3.32, "DD-r²SCAN": 4.1, "HISS": 4.18, "r²SCAN": 2.62}, "doubts_on_the_cross_section": "With the coupling at Au_Ga(+1) instead, HSE06 gives 1.1e-18 cm². An attractive centre often captures much faster through its hydrogen-like states.", "direct_multiphonon_cross_section_at_300_K_cm²": {"HSE06": 6.8e-17, "DD-r²SCAN": 5.5e-20, "HISS": 1.8e-19, "r²SCAN": 1.7e-15}, "its_range_among_the_hybrids_in_decades": 3.1, "in_HSE06": {"coupling_eV_per_u½Å": 0.013, "coupling_taken_at": "Au_Ga(0)", "Sommerfeld_factor_at_300_K": 7.7, "coefficient_at_300_K_cm³_per_s": 1.5e-09, "cross_section_cm²": {"150 K": 4.8e-17, "450 K": 1.2e-16}, "its_activation_energy_near_300_K_eV": 0.03}}, "hole_capture": {"reaction": "Au_Ga(0) + h⁺ → Au_Ga(+1)", "centre": "neutral", "energy_released_eV": {"HSE06": 1.99, "DD-r²SCAN": 2.59, "HISS": 2.42, "r²SCAN": 1.38}, "barrier_rests_on_an_extended_curve_in": "HSE06 and r²SCAN", "barrier_on_the_curves_eV": {"r²SCAN": 0.05}, "Marcus's_barrier_eV": {"HSE06": 0.15, "DD-r²SCAN": 0.39, "HISS": 0.25, "r²SCAN": 0.03}, "emitted_light_eV": {"HSE06": 0.89, "DD-r²SCAN": 1.44, "HISS": 1.21, "r²SCAN": 0.4}, "its_width_at_0_K_eV": {"HSE06": 0.5, "DD-r²SCAN": 0.51, "HISS": 0.52}, "absorbed_light_that_frees_the_carrier_eV": {"HSE06": 3.21, "DD-r²SCAN": 3.88, "HISS": 3.78, "r²SCAN": 2.48}, "doubts_on_the_cross_section": "With the coupling at Au_Ga(0) instead, HSE06 gives 2.8e-18 cm².", "direct_multiphonon_cross_section_at_300_K_cm²": {"HSE06": 4.4e-17, "DD-r²SCAN": 2.4e-20, "HISS": 9.8e-19, "r²SCAN": 2.8e-15}, "its_range_among_the_hybrids_in_decades": 3.3, "in_HSE06": {"coupling_eV_per_u½Å": 0.018, "coupling_taken_at": "Au_Ga(+1)", "Sommerfeld_factor_at_300_K": 1.0, "coefficient_at_300_K_cm³_per_s": 2.7e-10, "cross_section_cm²": {"150 K": 2.2e-17, "450 K": 9.7e-17}, "its_activation_energy_near_300_K_eV": 0.04}}, "agreement_between_methods": {"the_level_lies": {"in the gap's lower half": "HSE06, DD-r²SCAN, HISS and r²SCAN"}, "the_lower_barrier_on_the_curves_is": {"neither, within 0.05 eV or both too high": "HSE06, HISS and r²SCAN", "the electron's": "DD-r²SCAN"}, "the_electron's_capture_is": {"inverted": "HSE06, DD-r²SCAN, HISS and r²SCAN"}, "the_hole's_capture_is": {"inverted": "HSE06, DD-r²SCAN, HISS and r²SCAN"}, "range_of_λ_among_the_hybrids_as_percent_of_its_mean": 10}, "atoms_in_HSE06": {"orbital_that_takes_the_carrier": "By Löwdin's projections at x = 0.5 and one k-point, which can make like atoms differ, it has 32% on Au1 (mostly d), 31% on O5 (mostly p) and 17% on O6 (mostly p), and 1% on the half of the atoms that is furthest from the defect.", "bonds_and_near_distances_that_change_most_Å_from_+1_to_0": ["O5–Au1 2.182 → 2.456", "O6–Au1 2.244 → 2.493", "Ga1–O6 2.046 → 1.965", "Ga2–O5 1.927 → 1.850", "Ga3–O6 1.995 → 1.929", "Ga4–O5 1.839 → 1.785"], "columns": "atom | place at x = 0, in Å from the defect's middle | move to x = 1, in Å | moments at x = 0 and 1, in μB | Bader charges likewise", "nearest_atoms": ["Au1 | 0.00 0.00 0.00 | -0.02 0.01 -0.01 | 0.39 0.00 | 1.55 1.32", "O1 | -1.93 0.00 -0.45 | -0.02 0.01 -0.01 | 0.01 0.00 | -1.17 -1.20", "O2 | 1.89 -0.01 0.60 | -0.02 -0.01 0.02 | 0.02 0.00 | -1.15 -1.18", "O3 | 0.33 -1.56 -1.20 | -0.02 -0.02 0.02 | 0.03 0.00 | -1.13 -1.16", "O4 | -0.16 1.52 1.33 | 0.00 0.02 -0.02 | 0.03 0.00 | -1.17 -1.20", "O5 | 0.44 1.69 -1.30 | 0.17 0.22 -0.12 | 0.27 0.00 | -1.16 -1.32", "O6 | -0.14 -1.70 1.46 | 0.01 -0.21 0.13 | 0.18 0.00 | -1.23 -1.33", "Ga1 | 0.00 -3.12 0.00 | -0.01 0.01 0.04 | 0.00 0.00 | 2.06 2.06", "Ga2 | 0.02 3.13 -0.08 | 0.03 0.01 -0.06 | 0.00 0.00 | 2.05 2.04", "Ga3 | 1.75 -1.60 2.11 | -0.04 -0.02 0.02 | 0.00 0.00 | 2.05 2.05", "Ga4 | -0.11 1.55 -3.05 | 0.03 0.05 0.02 | 0.01 0.00 | 1.98 1.97", "O7 | 2.79 3.02 -2.46 | 0.10 0.02 -0.03 | 0.01 0.00 | -1.33 -1.33"]}, "curves_in_HSE06": {"columns": "x | Q in u½Å | the cell's energy in eV above its own minimum, of Au_Ga(+1) | of Au_Ga(0). Brackets mark a point that the curve leaves out, as one charge's electrons are changing their state there or before it, and a dash one that wasn't obtained.", "points": ["-2.08 | -5.01 | (5.419) | –", "-1.10 | -2.63 | (1.062) | –", "-0.73 | -1.75 | 0.617 | (2.840)", "-0.39 | -0.94 | 0.167 | 1.884", "0.00 | 0.00 | 0.000 | 0.924", "0.25 | 0.60 | 0.059 | 0.501", "0.50 | 1.20 | 0.224 | 0.215", "0.75 | 1.80 | 0.477 | 0.052", "1.00 | 2.40 | 0.800 | 0.000", "1.41 | 3.39 | 1.446 | 0.125", "1.90 | 4.57 | (2.332) | 0.576", "2.44 | 5.86 | (3.296) | 1.380", "3.02 | 7.25 | – | 2.591"]}, "host_crystal": {"primitive_cell_Å": ["0.0000 3.0398 0.0000", "-1.3888 0.0000 5.6410", "6.1283 -1.5199 0.0022"], "supercell_matrix": [[-2, -2, -1], [-4, 1, 0], [1, -1, -2]], "nearest_image_Å": 12.6, "means_over_directions_in_r²SCAN": {"optical_permittivity": 3.78, "static_permittivity": 11.0, "mean_longitudinal_optical_phonon_meV": 80}, "masses_of_one_band_and_valley_in_HSE06": {"electron": {"density_of_states": 0.27, "harmonic_mean": 0.27}, "hole": {"density_of_states": 3.7, "harmonic_mean": 3.6}}}, "run_times": ["HSE06 relaxation and search for lower electronic states in our DFT code, 3 runs (170 atoms): 25 to 28 s each on one H100.", "HSE06 in our DFT code: both charges' relaxations, the points of both curves, and the searches for lower electronic states (170 atoms): 227 s on one H100.", "HSE06 relaxation of the perfect supercell, and band edges in the primitive cell, in our DFT code (170 atoms): 19 s on one H200.", "HSE06 electron–phonon couplings with the band edges in our DFT code (170 atoms): 176 s on one H100.", "DD-r²SCAN in our DFT code: both charges' relaxations, the points of both curves, and the searches for lower electronic states (170 atoms): 334 s on one H100.", "DD-r²SCAN relaxation of the perfect supercell, and band edges in the primitive cell, in our DFT code (170 atoms): 17 s on one H200.", "HISS in our DFT code: both charges' relaxations, the points of both curves, and the searches for lower electronic states (170 atoms): 292 s on one H100.", "HISS relaxation of the perfect supercell, and band edges in the primitive cell, in our DFT code (170 atoms): 51 s on one H200.", "r²SCAN in our DFT code: both charges' relaxations, the points of both curves, and the searches for lower electronic states (170 atoms): 1,039 s on 32 vCPUs (AMD EPYC 9755).", "r²SCAN relaxation of the perfect supercell, and band edges in the primitive cell, in our DFT code (170 atoms): 20 s on 32 vCPUs (AMD EPYC)."]}